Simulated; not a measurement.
{"formula": "(NH4)4(H6TeO6)2(P4O12)·2H2O", "space_group": "P-1", "property": "Bader charges", "method": {"name": "r²SCAN+rVV10, with Bader's analysis of the density", "program": "our DFT code", "known_error": "In our tests on over 100 crystals, our DFT code's and VASP's mean charges of an element differed by 0.01 e in the median, and by about 0.3 e at most, in perchlorates, where our DFT code's match a calculation with all the electrons."}, "notes": ["Sites are numbered by element in the order of the structure's list, and are given only where an element's atoms differ by 0.05 e or more.", "A Bader charge is not an oxidation state: in a salt it's usually smaller, and in an alloy it also counts how the atoms share the space.", "Our own script averages the atoms' charges, and gives any maximum of the density on a bond between two like atoms of a non-metal or metalloid to those atoms.", "The values leave out spin–orbit coupling.", "The remaining notes are on the crystal's structure and ground state.", "In a crystal of molecules, the gap in r²SCAN+rVV10 was typically 35 to 45% narrower than by G₀W₀ in our tests."], "structure": {"cell": {"a": 7.35, "b": 8.398, "c": 11.702, "alpha": 103.34, "beta": 90.9, "gamma": 113.62}, "sites": [["N", "2i", 0.1466, 0.3359, 0.4183], ["N", "2i", 0.2211, 0.3807, 0.0433], ["H", "2i", 0.0283, 0.0705, 0.7906], ["H", "2i", 0.0265, 0.3332, 0.3697], ["H", "2i", 0.0734, 0.4182, 0.7471], ["H", "2i", 0.083, 0.3453, 0.0729], ["H", "2i", 0.0939, 0.3078, 0.4962], ["H", "2i", 0.1678, 0.9345, 0.8693], ["H", "2i", 0.1903, 0.239, 0.3735], ["H", "2i", 0.204, 0.2871, 0.9639], ["H", "2i", 0.2562, 0.1696, 0.7879], ["H", "2i", 0.2758, 0.5078, 0.03], ["H", "2i", 0.2644, 0.4618, 0.4377], ["H", "2i", 0.3277, 0.7124, 0.6183], ["H", "2i", 0.3174, 0.3719, 0.104], ["H", "2i", 0.3639, 0.0333, 0.2018], ["H", "2i", 0.4357, 0.8392, 0.048], ["H", "2i", 0.4642, 0.5041, 0.7402], ["P", "2i", 0.2148, 0.9086, 0.3889], ["P", "2i", 0.4496, 0.2007, 0.5888], ["Te", "2i", 0.3322, 0.7237, 0.8342], ["O", "2i", 0.0577, 0.7278, 0.3855], ["O", "2i", 0.1337, 0.4886, 0.8289], ["O", "2i", 0.1578, 0.1071, 0.8367], ["O", "2i", 0.1519, 0.8243, 0.8954], ["O", "2i", 0.1908, 0.0078, 0.3028], ["O", "2i", 0.23, 0.7048, 0.676], ["O", "2i", 0.2461, 0.0331, 0.5216], ["O", "2i", 0.4163, 0.7246, 0.9916], ["O", "2i", 0.3961, 0.2908, 0.6998], ["O", "2i", 0.4296, 0.9058, 0.3747], ["O", "2i", 0.4479, 0.6905, 0.4937], ["O", "2i", 0.4655, 0.0358, 0.1472], ["O", "2i", 0.472, 0.3624, 0.2265]], "relaxed_in": "r²SCAN+rVV10", "starting_structure": "a calculated one from the Materials Project"}, "values": {"mean_charges_e": {"N": -1.21, "H": 0.58, "P": 3.86, "Te": 3.5, "O": -1.39}, "charges_of_unlike_sites_e": {"H1": 0.64, "H2": 0.51, "H3": 0.65, "H4": 0.51, "H5": 0.52, "H6": 0.66, "H7": 0.51, "H8": 0.52, "H9": 0.64, "H10": 0.51, "H11": 0.52, "H12": 0.65, "H13": 0.5, "H14": 0.65, "H15": 0.65, "H16": 0.65, "O1": -1.53, "O2": -1.24, "O3": -1.26, "O4": -1.25, "O5": -1.53, "O6": -1.25, "O7": -1.6, "O8": -1.24, "O9": -1.53, "O10": -1.61, "O11": -1.54, "O12": -1.24, "O13": -1.25}, "mean_basin_volumes_Å3": {"N": 16.8, "H": 2.1, "P": 2.9, "Te": 8.4, "O": 17.2}}, "ground_state": {"method": "r²SCAN+rVV10", "program": "our DFT code", "energy_above_hull_meV_per_atom": 40, "magnetic_order": "none"}, "notes_on_the_results": {"notes": ["The basins leave out 5% of the cell, where the density is under 0.001 electrons per bohr³."]}, "run_times": {"this_property": ["Our DFT code, r²SCAN+rVV10 single point with Bader charges (68 atoms, 75 k-points): 89 s on 16 vCPUs (Intel Xeon)."]}}